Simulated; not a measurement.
{"formula": "Rb4N2Br3", "space_group": "C2/c", "property": "relaxed structure and formation energy", "method": {"name": "r²SCAN+rVV10", "program": "dft"}, "notes": ["The hull is built from a list of measured and predicted phases of these elements, in the same method. Most of those were relaxed by a learned potential and then loosely by DFT, which in a few left the potential's cell as it was.", "A label such as Rb1 counts that element's sites, in the structure's order.", "The formation energy is relative to bcc Rb, N₂ molecules and solid Br₂.", "Our list of phases has no other structure of this formula, so none was compared.", "r²SCAN+rVV10 can choose the wrong magnetic order, or give one to a crystal that really has none."], "caution": "Some of these results are doubtful; see the notes after them.", "values": {"formation_energy_eV_per_atom": -1.354, "energy_above_hull_meV_per_atom": 51, "cohesive_energy_eV_per_atom": 3.28, "band_gap_eV": 0.87, "gap_is_direct": true, "least_direct_gap_eV": 0.87, "density_g_per_cm3": 3.25, "volume_Å3_per_atom": 34.65, "magnetic_order": "ferromagnetic", "kind_of_order_is_decided_in_this_method": false, "net_moment_μB_per_formula_unit": 1.0, "dimensions_of_bonding": 3, "is_polar": false, "nearest_neighbours_Å": {"N–N": 1.17, "Rb–N": 2.92, "Rb–Br": 3.31}, "neighbours": {"Rb1": "1 N at 2.92 Å and 5 Br at 3.31 to 3.55 Å [1 more N at 3.61 Å]", "Rb2": "3 N (1 at 2.97, 1 at 3.13 and 1 at 3.21 Å) and 4 Br at 3.35 to 3.57 Å", "N": "1 N at 1.17 Å and 4 Rb at 2.92 to 3.21 Å", "Br1": "6 Rb (2 at 3.37, 2 at 3.43 and 2 at 3.57 Å)", "Br2": "6 Rb at 3.31 to 3.55 Å"}, "lowest_mixture_of_other_formulas": [{"formula": "RbBr", "space_group": "Pm-3m", "share_of_atoms": 0.667, "formation_energy_eV_per_atom": -1.985, "structure_is_from": "the Materials Project"}, {"formula": "RbN2", "space_group": "Cmcm", "share_of_atoms": 0.333, "formation_energy_eV_per_atom": -0.246, "structure_is_from": "Alexandria"}], "energy_above_that_mixture_meV_per_atom": 51}, "structure": {"cell": {"a": 16.001, "b": 9.201, "c": 8.492, "beta": 93.86}, "sites": [["Rb", "8f", 0.0489, 0.2238, 0.0077], ["Rb", "8f", 0.2185, 0.4262, 0.3043], ["N", "8f", 0.2249, 0.2879, 0.9679], ["Br", "4e", 0, 0.5056, 0.25], ["Br", "8f", 0.1322, 0.0994, 0.3816]], "relaxed_in": "r²SCAN+rVV10", "before_relaxation": {"source": "a calculated one from the Alexandria database", "space_group": "C2/c", "cell": {"a": 16.456, "b": 9.318, "c": 8.914, "beta": 92.21}, "sites": [["Rb", "8f", 0.0491, 0.2299, 0.0135], ["Rb", "8f", 0.2227, 0.427, 0.3044], ["N", "8f", 0.2248, 0.2884, 0.9729], ["Br", "4e", 0, 0.513, 0.25], ["Br", "8f", 0.1327, 0.1031, 0.3893]]}}, "notes_on_the_results": {"notes": ["DFT reaches this structure both by itself and after a learned potential has taken the relaxation's first steps. No distortion of lower symmetry was looked for, except any that an order of spins or orbitals brings, so the crystal may be unstable against one.", "The RbBr in the mixture lies 3 meV per atom below its usual form, which is in space group Fm-3m (COD 9009737).", "The magnetic order is undecided, since a rougher run with opposed spins, which are slight within the atomic spheres, ended near or below parallel spins and wasn't followed up.", "The band gap is direct, at Γ. Both edges of the gap belong to the majority spin. The conduction bands are as low at the zone-boundary point k = (0.5, 0.5, −0.5), to within 0.01 eV. Here k is in the reciprocal axes of the conventional cell.", "Where a spin is spread over several atoms, as here, the gap in r²SCAN+rVV10 was typically about half of HSE06's in our tests."], "on_the_method": {"known_error": "On compounds with a large volume per atom in our tests, it missed measured formation enthalpies by 0.06 eV per atom and volumes by 1.7% on average. Its competing phases and elements may have used any of our builds. Put on one zero, their energies agreed within 0.13 meV per atom in nine of ten, but about one magnetic run in fifty ended in another state."}}, "run_times": {"relaxation_and_ground_state": ["The learned potential PET-MAD, first guess at the structure, which DFT may not use (18 atoms): 15 s on 4 vCPUs (AMD EPYC).", "r²SCAN+rVV10 single point, 8 runs: from 14 s (18 atoms, 18 k-points, spin-polarised) to 22 s (18 atoms, 72 k-points, spin-polarised) on 16 vCPUs (Intel Xeon), summing to 2.5 min.", "r²SCAN+rVV10 single point (18 atoms, 24 k-points, light settings): 20 s on 4 vCPUs (Intel Xeon).", "r²SCAN+rVV10 relaxation, 4 runs (18 atoms): from 16 s (72 k-points, 2 steps) to 39 s (30 k-points, spin-polarised, 7 steps) on 16 vCPUs (Intel Xeon), summing to 97 s.", "r²SCAN+rVV10 single point with band energies, 2 runs (18 atoms, 72 k-points, spin-polarised): 34 s (bands at 18 k-points) and 79 s (bands at 78 k-points) on 16 vCPUs (Intel Xeon).", "Together these used 99 vCPU-minutes."]}}